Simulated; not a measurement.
{"formula": "Ba2Zn2Ga3", "space_group": "C2/m", "property": "relaxed structure and formation energy", "method": {"name": "r²SCAN", "program": "dft", "known_error": "On alloys and other crystals with few anions or none in our tests, it missed measured formation enthalpies by 0.05 eV per atom and volumes by 1.5% on average. Its competing phases and elements may have used any of our builds. Put on one zero, their energies agreed within 0.13 meV per atom in nine of ten, but about one magnetic run in fifty ended in another state."}, "notes": ["A learned potential took the relaxation's first steps, and DFT finished it. No distortion of lower symmetry was looked for, except any that an order of spins or orbitals brings, so the crystal may be unstable against one.", "The hull is built from a list of measured and predicted phases of these elements, in the same method. Most of those were relaxed by a learned potential and then loosely by DFT, which in a few left the potential's cell as it was.", "The states at the Fermi level are averaged over about 0.1 eV.", "A label such as Ga1 counts that element's sites, in the structure's order.", "The formation energy is relative to bcc Ba, hcp Zn and α-Ga.", "Our list of phases has no other structure of this formula, so none was compared."], "values": {"formation_energy_eV_per_atom": -0.376, "energy_above_hull_meV_per_atom": 87, "cohesive_energy_eV_per_atom": 2.6, "band_gap_eV": 0.0, "states_at_fermi_level_per_eV_per_atom": 0.56, "unenhanced_sommerfeld_coefficient_mJ_per_K2_per_mol_of_atoms": 1.31, "density_g_per_cm3": 5.44, "volume_Å3_per_atom": 26.78, "magnetic_order": "none", "dimensions_of_bonding": 3, "is_polar": false, "nearest_neighbours_Å": {"Zn–Ga": 2.55, "Ga–Ga": 2.58, "Ba–Ga": 3.38}, "neighbours": {"Ba": "8 Ga at 3.38 to 4.26 Å, 5 Zn at 3.46 to 3.71 Å and 2 Ba at 4.32 Å", "Zn": "4 Ga (2 at 2.55 and 2 at 2.67 Å), 1 Zn at 3.13 Å and 5 Ba at 3.46 to 3.71 Å", "Ga1": "2 Ga at 2.58 Å, 4 Zn at 2.67 Å and 4 Ba at 3.81 Å", "Ga2": "2 Zn at 2.55 Å, 2 Ga at 2.58 and 2.62 Å and 5 Ba (2 at 3.38, 1 at 3.49 and 2 at 3.70 Å)"}, "lowest_mixture_of_other_formulas": [{"formula": "BaGa2", "space_group": "P6/mmm", "share_of_atoms": 0.579, "formation_energy_eV_per_atom": -0.577, "structure_is_from": "the Materials Project"}, {"formula": "BaZn5", "space_group": "Cmcm", "share_of_atoms": 0.343, "formation_energy_eV_per_atom": -0.26, "structure_is_from": "the Materials Project"}, {"formula": "Ba5Ga6", "space_group": "P6_3/mcm", "share_of_atoms": 0.079, "formation_energy_eV_per_atom": -0.515, "structure_is_from": "the Materials Project"}], "energy_above_that_mixture_meV_per_atom": 87}, "structure": {"cell": {"a": 12.691, "b": 4.32, "c": 6.932, "beta": 99.44}, "sites": [["Ba", "4i", 0.3263, 0, 0.2738], ["Zn", "4i", 0.4127, 0, 0.8124], ["Ga", "2a", 0, 0, 0], ["Ga", "4i", 0.0658, 0, 0.3727]], "relaxed_in": "r²SCAN", "before_relaxation": {"source": "a calculated one from the Alexandria database", "space_group": "C2/m", "cell": {"a": 12.698, "b": 4.389, "c": 7.006, "beta": 99.65}, "sites": [["Ba", "4i", 0.3263, 0, 0.2716], ["Zn", "4i", 0.41, 0, 0.8107], ["Ga", "2a", 0, 0, 0], ["Ga", "4i", 0.067, 0, 0.3762]]}}, "notes_on_the_results": {"notes": ["No moments survive from a start with parallel spins."]}, "run_times": {"relaxation_and_ground_state": ["The learned potential PET-MAD, first guess at the structure, which DFT may not use (7 atoms): 15 s on 4 vCPUs (AMD EPYC).", "r²SCAN single point, 3 runs (7 atoms): from 12 s (192 k-points, light settings) to 24 s (192 k-points, spin-polarised, light settings) on 4 vCPUs (AMD EPYC), summing to 54 s.", "r²SCAN single point (7 atoms, 560 k-points): 12 s on 16 vCPUs (AMD EPYC).", "r²SCAN relaxation (7 atoms, 225 k-points, 7 steps): 14 s on 16 vCPUs (AMD EPYC).", "r²SCAN single point with band energies (7 atoms, 270 k-points, bands at 320 k-points): 9 s on 16 vCPUs (AMD EPYC).", "Together these used 14 vCPU-minutes."]}}